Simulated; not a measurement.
{"formula": "Cr2Ir", "space_group": "Fd-3m", "property": "magnetic ground state among collinear orders", "method": {"name": "r²SCAN", "program": "dft", "known_error": "On metals of V to Ni other than oxides and halides in our tests, it told rightly whether a magnet has a net moment or is an antiferromagnet in 82 of 96, made strong magnets' net moments 14% too large on average, and gave moments to 13 of 22 that have no magnetic order. Its competing phases and elements may have used any of our builds. Put on one zero, their energies agreed within 0.13 meV per atom in nine of ten, but about one magnetic run in fifty ended in another state."}, "notes": ["The values leave out spin–orbit coupling.", "r²SCAN puts the magnetic metals Cr, Fe and Co too low in energy beside many of their compounds, so one that has been made can seem unstable, most of all where that element is among its competing phases."], "structure": {"origin_choice": 2, "cell": {"a": 6.631}, "sites": [["Cr", "16c", 0, 0, 0], ["Ir", "8b", 0.375, 0.375, 0.375]], "relaxed_in": "r²SCAN", "starting_structure": "a calculated one from the Open Quantum Materials Database"}, "values": {"magnetic_order": "none", "kind_of_order_is_decided_in_this_method": true, "net_moment_μB_per_formula_unit": 0.0}, "ground_state": {"method": "r²SCAN", "program": "dft", "energy_above_hull_meV_per_atom": 212}, "notes_on_the_results": {"notes": ["No lower state came from starting with parallel or opposed spins."]}}